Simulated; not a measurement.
{"formula": "Fr2LiSbCl6", "space_group": "Fm-3m", "property": "refractive index and optical absorption", "method": {"name": "r²SCAN+rVV10 by independent particles, moved to HSE06's gap, without excitons, local fields, phonons or spin–orbit coupling", "program": "dft", "known_error": "In our tests on 54 crystals with direct gaps over 1.2 eV, it missed the refractive index measured below the gap by 3% on average, while Abbe numbers were about a quarter too high, and absorption near the edge was often only half the measured."}, "notes": ["The onsets share the error of HSE06's gap. In our tests on 31 oxides and halides of Zn, Cd, Ga, In, Ge, Sn or Sb, HSE06's gap was nearly always narrower than the measured one, by 0.55 eV on average.", "The remaining notes are on the crystal's structure and ground state.", "Nearly all the compounds of Fr from which the hull is built are copies of like elements' compounds, so a missing competing phase is likelier than usual.", "The gap of a halide in r²SCAN+rVV10 is typically 25 to 35% too narrow, by our tests.", "With spin–orbit coupling a gap in r²SCAN+rVV10 is usually too narrow, so it needn't be nearer the real one than the gap without."], "caution": "Some of these results are doubtful; see the notes after them.", "structure": {"cell": {"a": 10.491}, "sites": [["Fr", "8c", 0.25, 0.25, 0.25], ["Li", "4a", 0, 0, 0], ["Sb", "4b", 0.5, 0.5, 0.5], ["Cl", "24e", 0.2471, 0, 0]], "relaxed_in": "r²SCAN+rVV10", "starting_structure": "a guess, made by putting other elements into another crystal's structure, with its cell estimated from like compounds, by learned potentials and a fit to DFT's volumes"}, "values": {"refractive_index_at_long_wavelengths": 1.94, "electronic_permittivity": 3.75, "refractive_index_at_589_nm": 2.0, "abbe_number": 19, "onset_of_direct_absorption_at_1_per_μm_eV": 4.14, "onset_above_band_gap_eV": 0.4, "onset_of_direct_absorption_at_10_per_μm_eV": 4.17, "direct_absorption_at_589_nm_per_μm": 0, "efficiency_of_an_ideal_solar_cell_0.5_μm_thick_by_direct_absorption_percent": 0.0}, "ground_state": {"method": "r²SCAN+rVV10", "program": "dft", "energy_above_hull_meV_per_atom": 1, "magnetic_order": "none"}, "notes_on_the_results": {"notes": ["Every transition is moved up by 0.54 eV, which makes the least direct gap 4.14 eV, as in HSE06. The band gap in HSE06 is 3.75 eV, and without phonons nothing is absorbed between the two.", "The transition across r²SCAN+rVV10's least direct gap, at L, is allowed: its Kane energy 2|p|²/m is 1.60 eV, as a mean over polarisations.", "Up to 11 eV, the mean ε₂, smoothed by 0.1 eV, has peaks of 3.9 at 4.4 eV, 4.2 at 4.7 eV, 4.4 at 6.5 eV and 4.9 at 10.0 eV.", "Spin–orbit coupling, which is left out, narrows the least direct gap by 0.09 eV, and may move the onsets by as much."]}, "run_times": {"this_property": ["HSE06 single point with band energies (10 atoms, 16 k-points, bands at 2 k-points): 6 s on 16 vCPUs (AMD EPYC).", "r²SCAN+rVV10 single point with independent-particle optics, 2 runs (10 atoms, 4×4×4 k-mesh): 36 s (1 k-point for the optics, 26 empty bands) and 3.2 min (52 empty bands, k·p interpolation between the k-points) on 4 vCPUs (Intel Xeon).", "Together these used 17 vCPU-minutes."]}}